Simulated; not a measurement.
{"formula": "Rb3Bi2Cl9", "space_group": "P321", "property": "relaxed structure and formation energy", "method": {"name": "r²SCAN+rVV10", "program": "dft"}, "notes": ["The values with spin–orbit coupling rest on a further run, with no atom moved. All the others leave it out. In our tests on four compounds of Pb, formation energies lay 0.12 eV per atom below measured enthalpies on average without the coupling, and 0.03 below with it.", "The hull is built from a list of measured and predicted phases of these elements, in the same method. Most of those were relaxed by a learned potential and then loosely by DFT, which in a few left the potential's cell as it was.", "Without spin–orbit coupling, which lowers free atoms of Tl, Pb, Bi and Po, the cohesive energy is too high.", "A label such as Rb1 counts that element's sites, in the structure's order.", "The formation energy is relative to bcc Rb, rhombohedral Bi and Cl₂ molecules.", "Without spin–orbit coupling, the gap in r²SCAN+rVV10 of a compound of Pb, Bi or Po can be far wider than the real one, as it is in PbTe and Bi₂Te₃.", "With spin–orbit coupling a gap in r²SCAN+rVV10 is usually too narrow, so it needn't be nearer the real one than the gap without."], "values": {"formation_energy_eV_per_atom": -1.724, "energy_above_hull_meV_per_atom": 34, "cohesive_energy_eV_per_atom": 3.11, "band_gap_eV": 3.48, "gap_is_direct": true, "least_direct_gap_eV": 3.48, "density_g_per_cm3": 3.66, "volume_Å3_per_atom": 32.18, "magnetic_order": "none", "formation_energy_with_spin_orbit_eV_per_atom": -1.664, "band_gap_with_spin_orbit_eV": 2.36, "least_direct_gap_with_spin_orbit_eV": 2.52, "dimensions_of_bonding": 3, "is_polar": false, "nearest_neighbours_Å": {"Bi–Cl": 2.58, "Rb–Cl": 3.32}, "neighbours": {"Rb1": "9 Cl (3 at 3.32 and 6 at 3.82 Å) [3 more Cl at 4.16 Å]", "Rb2": "12 Cl at 3.52 to 3.96 Å [RbCl₁₂ cuboctahedron]", "Bi": "6 Cl (3 at 2.58 and 3 at 2.82 Å) [BiCl₆ octahedron, angles 85 to 94°]", "Cl1": "2 Bi at 2.82 Å (163° apart) and 3 Rb (1 at 3.32 and 2 at 3.94 Å)", "Cl2": "1 Bi at 2.58 Å and 4 Rb at 3.52 to 3.96 Å"}, "lowest_mixture_of_other_formulas": [{"formula": "Rb2BiCl5", "space_group": "Pnma", "share_of_atoms": 0.762, "formation_energy_eV_per_atom": -1.843, "structure_is_from": "Alexandria"}, {"formula": "RbBi2Cl7", "space_group": "P-1", "share_of_atoms": 0.238, "formation_energy_eV_per_atom": -1.485, "structure_is_by_analogy": true}], "energy_above_that_mixture_meV_per_atom": 34}, "structure": {"cell": {"a": 7.473, "c": 9.313}, "sites": [["Rb", "1a", 0, 0, 0], ["Rb", "2d", "1/3", "2/3", 0.3509], ["Bi", "2d", "1/3", "2/3", 0.8109], ["Cl", "3e", 0.4438, 0, 0], ["Cl", "6g", 0.1366, 0.8042, 0.6614]], "relaxed_in": "r²SCAN+rVV10", "before_relaxation": {"source": "a calculated one, made by putting other elements into a structure from the Materials Project or the Crystallography Open Database and relaxing it with the learned potential PET-OMat", "space_group": "P321", "cell": {"a": 7.84, "c": 9.679}, "sites": [["Rb", "1a", 0, 0, 0], ["Rb", "2d", "1/3", "2/3", 0.372], ["Bi", "2d", "1/3", "2/3", 0.8295], ["Cl", "3e", 0.4182, 0, 0], ["Cl", "6g", 0.113, 0.7549, 0.6769]]}}, "notes_on_the_results": {"notes": ["DFT reaches this structure both by itself and after a learned potential has taken the relaxation's first steps. No distortion of lower symmetry was looked for, except any that an order of spins or orbitals brings, so the crystal may be unstable against one.", "Through its 6 Cl, Bi shares corners with 3 Bi (Bi–Cl–Bi 163°). That count leaves out Rb.", "Another structure of this formula, one built by analogy with a form of Rb₃Bi₂Br₉, in space group P2_1/c, lies 20 meV per atom below the crystal. That structure has a formation energy of −1.744 eV per atom and 32.1 Å³ per atom, and is listed with 56 atoms in its primitive cell. On its own mesh of k-points, that structure's gap is 3.8 eV in r²SCAN+rVV10.", "No moments survive from a start with parallel spins.", "The band gap is direct, at Γ."], "on_the_method": {"known_error": "On compounds with a large volume per atom in our tests, it missed measured formation enthalpies by 0.06 eV per atom and volumes by 1.7% on average. Its competing phases and elements may have used any of our builds. Put on one zero, their energies agreed within 0.13 meV per atom in nine of ten, but about one magnetic run in fifty ended in another state."}}, "run_times": {"relaxation_and_ground_state": ["r²SCAN+rVV10 single point, 4 runs (14 atoms): from 13 s (18 k-points) to 31 s (100 k-points) on 4 vCPUs (Intel Xeon), summing to 82 s.", "r²SCAN+rVV10 relaxation, 2 runs (14 atoms, 18 k-points, 7 steps): 34 to 37 s each on 4 vCPUs (Intel Xeon).", "r²SCAN+rVV10 single point with band energies (14 atoms, 18 k-points, bands at 24 k-points): 10 s on 16 vCPUs (Intel Xeon).", "r²SCAN+rVV10 single point with band energies (14 atoms, 18 k-points, bands at 14 k-points): 22 s on 4 vCPUs (Intel Xeon).", "r²SCAN+rVV10+SOC single point with band energies, 2 runs (14 atoms, 18 k-points): 10 s (with a search for the band edges over many further k-points) and 21 s (bands at 9 k-points) on 16 vCPUs.", "Together these used 23 vCPU-minutes."]}}